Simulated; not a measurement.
{"formula": "Ba2Ce2O5", "space_group": "C2/m", "property": "relaxed structure and formation energy", "method": {"name": "r²SCAN+U (U = 1 eV on Ce)", "program": "dft", "known_error": "On oxides and halides of Ce and uranium in our tests, it missed measured formation enthalpies by 0.04 eV per atom on average."}, "notes": ["A learned potential took the relaxation's first steps, and DFT finished it. No distortion of lower symmetry was looked for, except any that an order of spins or orbitals brings, so the crystal may be unstable against one.", "The hull is built from a list of measured and predicted phases of these elements, in the same method. Most of those were relaxed by a learned potential and then loosely by DFT, which in a few left the potential's cell as it was.", "The energies of the metals with a U, and of O₂, F₂ and Cl₂, each have a shift that is fitted to measured formation enthalpies.", "A label such as O1 counts that element's sites, in the structure's order.", "The formation energy is relative to bcc Ba, Ce's fitted energy and O₂'s fitted energy.", "The electrons with a U may settle in several states, and this is the lowest that a search found in this cell. The moment on Ce is the spin alone, without the orbital moment, which opposes the spin and is usually larger.", "Its gap is called direct or indirect in the zone of the magnetic cell, which is twice as large as the crystal's primitive cell and folds its bands.", "In our tests on UO₂, CeO₂ and CeF₃, the gap in r²SCAN+U was about 1 to 3 eV too narrow (against the measured gaps in Chen and Kaltsoyannis, J. Phys. Chem. C 126, 11426, 2022; Lukens et al., Chemical Science, 2023; and Itoh et al., Journal of Luminescence, 2009).", "r²SCAN+U can choose the wrong magnetic order, or give one to a crystal that really has none."], "caution": "Some of these results are doubtful; see the notes after them.", "structure": {"cell": {"a": 12.916, "b": 4.41, "c": 7.367, "beta": 124.52}, "sites": [["Ba", "4i", 0.3701, 0, 0.0149], ["Ce", "4i", 0.1097, 0, 0.4107], ["O", "2a", 0, 0, 0], ["O", "4i", 0.1207, 0, 0.7401], ["O", "4i", 0.3446, 0, 0.63]], "relaxed_in": "r²SCAN+U (U = 1 eV on Ce)", "before_relaxation": {"source": "a calculated one from the Alexandria database", "space_group": "C2/m", "cell": {"a": 12.982, "b": 4.382, "c": 7.273, "beta": 123.74}, "sites": [["Ba", "4i", 0.3707, 0, 0.0234], ["Ce", "4i", 0.1124, 0, 0.4137], ["O", "2a", 0, 0, 0], ["O", "4i", 0.1143, 0, 0.7284], ["O", "4i", 0.3419, 0, 0.6281]]}}, "values": {"formation_energy_eV_per_atom": -3.356, "energy_above_hull_meV_per_atom": 35, "band_gap_eV": 0.67, "gap_is_direct": false, "least_direct_gap_eV": 0.72, "density_g_per_cm3": 6.1, "volume_Å3_per_atom": 19.21, "magnetic_order": "antiferromagnetic", "kind_of_order_is_decided_in_this_method": false, "net_moment_μB_per_formula_unit": 0.0, "dimensions_of_bonding": 3, "is_polar": false, "nearest_neighbours_Å": {"Ce–O": 2.35, "Ba–O": 2.66}, "neighbours": {"Ba": "7 O (2 at 2.66, 4 at 2.81 and 1 at 3.08 Å)", "Ce": "6 O at 2.35 to 2.52 Å", "O1": "2 Ce at 2.51 Å (180° apart) and 4 Ba at 2.81 Å", "O2": "2 Ce at 2.35 and 2.52 Å and 3 Ba (1 at 2.66 and 2 at 2.81 Å)", "O3": "3 Ce (2 at 2.35 and 1 at 2.50 Å) and 2 Ba at 2.66 and 3.08 Å"}, "shortest_distances_of_other_pairs_Å": {"Ba–Ba": 3.49, "Ba–Ce": 3.57, "Ce–Ce": 3.74}, "lowest_mixture_of_other_formulas": [{"formula": "BaCe2O4", "space_group": "Pnma", "share_of_atoms": 0.778, "formation_energy_eV_per_atom": -3.552, "structure_is_from": "the Materials Project"}, {"formula": "BaO", "space_group": "Fm-3m", "share_of_atoms": 0.222, "formation_energy_eV_per_atom": -2.833, "structure_is_from": "the Materials Project"}], "energy_above_that_mixture_meV_per_atom": 35}, "notes_on_the_results": {"notes": ["The lowest orders that were compared lie within 1 meV per magnetic atom of each other, so in this method the crystal would order only below about 10 K, if at all, unless other pairs of spins couple more strongly.", "Through its 7 O, Ba shares faces with 1 Ba and 2 Ce, edges with 4 Ba and 3 Ce, and corners with 2 Ba and 4 Ce. Through its 6 O, Ce shares faces with 2 Ba, edges with 3 Ba and 3 Ce, and corners with 4 Ba and 3 Ce (Ce–O–Ce 140 to 180°).", "Another structure of this formula, one from the Materials Project in space group Pbam, lies 26 meV per atom above the crystal.", "The magnetic order is undecided, since the lowest states are too close to rank with confidence.", "The gap depends on the order: in r²SCAN+U and on the same k-points, another state, with a net moment of 2.0 μB per formula unit, has a gap that is 0.09 eV narrower.", "Occupations of the f shells' natural orbitals, out of 1 for each spin, with U = 1 eV on Ce: Ce, majority 0.98, 0.04, 0.03 × 2, 0.01 × 3 and minority 0.03, 0.02 × 2, 0.01 × 3, 0.00."]}, "run_times": {"relaxation_and_ground_state": ["The learned potential PET-MAD, first guess at the structure, which DFT may not use (9 atoms): 15 s on 4 vCPUs (AMD EPYC).", "r²SCAN+U single point, 17 runs: from 20 s (9 atoms, 72 k-points, light settings) to 92 s (9 atoms, 72 k-points, spin-polarised) on 4 vCPUs (Intel Xeon), summing to 14 min.", "r²SCAN+U single point, 7 runs (spin-polarised): from 10 s (18 atoms, 40 k-points, light settings) to 72 s (18 atoms, 120 k-points) on 16 vCPUs, summing to 3.8 min.", "r²SCAN+U search for the lowest filling of the orbitals, 2 runs (spin-polarised, light settings): 28 s (9 atoms, 24 k-points) and 30 s (18 atoms, 8 k-points) on 4 vCPUs (Intel Xeon).", "r²SCAN+U relaxation (9 atoms, 120 k-points, spin-polarised, 10 steps): 2.2 min on 16 vCPUs (Intel Xeon).", "r²SCAN+U single point with band energies, 3 runs (18 atoms, 120 k-points, spin-polarised): from 23 s (bands at 21 k-points) to 1.7 min (bands at 130 k-points) on 16 vCPUs, summing to 2.8 min.", "Together these used 3.3 vCPU-hours."]}}